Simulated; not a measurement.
{"title": "Au dissolved in IrSi", "series": ["Au in silicides, between the sites", "Au in silicides, on a metal's site", "Au in silicides, on a non-metal's site", "Guests in IrSi, between the sites", "Guests in IrSi, on the Ir site", "Guests in IrSi, on the Si site"], "method": "Plane-wave PAW DFT in our DFT code, in a neutral periodic cell of the ideal crystal, of fixed size, at 0 K, with no zero-point energy or spin–orbit coupling. The learned potential PET-OMat-S 1.0 proposed starting structures, and gives none of the values. r²SCAN relaxed them with quicker settings: a 2×2×2 k-mesh, a smearing of 0.2 eV, coarser grids, larger cores for a host's late metals, and plane waves that fade out around 390 eV. r²SCAN's energies are single points at those structures, on a 6×6×5 mesh (interpolated from a coarser one) with that cutoff at 570 eV and a search for lower electronic and magnetic states, and are extrapolated from a smearing of 0.1 eV to none. PBEsol, RPBE and optB86b-vdW gave single points on the coarse mesh, with spin only where r²SCAN has moments and with those structures stretched to each one's own lattice, and take r²SCAN's correction for the mesh.", "definitions": "A solution energy is that of putting one guest atom in the crystal, and is positive where that costs energy. The guest comes from face-centred cubic Au. A removed host atom goes to a reservoir at either of two limits. Each is where the host meets that pure element (face-centred cubic Ir; diamond-cubic Si) or, if that comes first, where the other element's vacancies cost nothing. Each method has its own limits, which are named as in r²SCAN. These are outer bounds, which ignore antisites, the host's other compounds and any that the guest would form. A relaxation volume is by how much the defect would swell the crystal at a fixed shape (which the bulk modulus also assumes), from the cell's pressure. The strain energy is roughly what that swelling would take off the solution energy, and hasn't been taken off. A route's highest saddle includes the making of any vacancy, and so is its activation energy in equilibrium, along its easiest direction. Routes and sites that aren't listed aren't compared, and may be lower.", "known_errors": "These solution energies haven't been checked against measurements. Interstitials' barriers in compounds haven't been checked against measurements. In compounds, activation energies were on average 51% off the measured ones, and 9 of 10 were too high. That misses our mark for the values. In tests, a final mesh 1.6 times as dense moved 9 solution energies by 0.03 eV on average (0.9% of their size, and 0.06 eV at most). Cells of twice the size moved 15 solution energies by 0.05 eV on average (1.4% of their size, and 0.19 eV at most). VASP in our DFT code's place moved 9 solution energies by 0.01 eV on average (0.3% of their size, and 0.03 eV at most).", "doubts": ["Some of these results are doubtful; see the notes after them."], "host": {"name": "IrSi", "structure": "MnP type", "space_group": "Pnma (62)", "r²SCAN lattice constants, Å": [5.54, 3.259, 6.265], "r²SCAN bulk modulus, GPa": 242, "supercell": "96 sites, at least 11.61 Å from their images", "formation energy, eV per atom": {"r²SCAN": -0.73, "PBEsol": -0.73, "RPBE": -0.66, "optB86b-vdW": -0.65}, "r²SCAN mean Bader charges, e": {"Ir": -1.32, "Si": 1.32}, "r²SCAN chemical potentials, in eV from the pure elements'": {"Ir-rich": {"Ir": 0.0, "Si": -1.46}, "Si-rich": {"Ir": -1.46, "Si": 0.0}}}, "sites": {"on the Ir site": {"solution energy, eV": {"against pure Ir": {"r²SCAN": 1.13, "PBEsol": 0.99, "RPBE": 1.03, "optB86b-vdW": 0.94}, "Ir-rich": {"r²SCAN": 1.13, "PBEsol": 0.99, "RPBE": 1.03, "optB86b-vdW": 0.94}, "Si-rich": {"r²SCAN": -0.33, "PBEsol": -0.47, "RPBE": -0.3, "optB86b-vdW": -0.35}}, "agreement": "r²SCAN, PBEsol, RPBE and optB86b-vdW put its value against pure Ir from 0.94 to 1.13 eV, a spread of 17% of r²SCAN's value.", "in r²SCAN": {"guest's nearest atoms' distances, Å": {"Si": [2.51, 2.51, 2.53, 2.63, 2.63, 2.69], "Ir": [2.78, 2.79, 3.01, 3.01]}, "guest's Bader charge, e": -0.7, "guest's Bader volume, Å³": 18.5, "guest's moment, μB": 0.0, "relaxation volume, Å³": 4.3, "those distances in the perfect crystal, Å": {"Si": [2.4, 2.4, 2.44, 2.46, 2.56, 2.56], "Ir": [2.83, 2.83, 3.04, 3.04]}, "guest's distance from the site, Å": 0.06, "largest move of a host atom, Å": 0.18, "strain energy of the fixed cell, eV": 0.01, "atoms around the guest (x y z from it, Å)": "Si -1.02 -1.72 1.52; Si -1.02 1.72 1.52; Si -1.83 0.00 -1.76; Si 1.82 -1.70 -0.84; Si 1.82 1.70 -0.84; Si 1.12 0.00 2.45; Ir -2.71 0.00 0.62; Ir 2.72 0.00 0.61; Ir 0.01 -1.67 -2.50; Ir 0.01 1.67 -2.50; Ir 0.02 -3.32 0.06; Ir 0.03 3.33 0.06"}}, "on the Si site": {"solution energy, eV": {"against pure Si": {"r²SCAN": 3.44, "PBEsol": 3.32, "RPBE": 3.22, "optB86b-vdW": 3.2}, "Ir-rich": {"r²SCAN": 1.98, "PBEsol": 1.86, "RPBE": 1.89, "optB86b-vdW": 1.91}, "Si-rich": {"r²SCAN": 3.44, "PBEsol": 3.32, "RPBE": 3.22, "optB86b-vdW": 3.2}}, "agreement": "r²SCAN, PBEsol, RPBE and optB86b-vdW put its value against pure Si from 3.20 to 3.44 eV, a spread of 7% of r²SCAN's value.", "in r²SCAN": {"guest's nearest atoms' distances, Å": {"Ir": [2.65, 2.66, 2.66, 2.7, 2.7, 2.74], "Si": [2.65, 2.65, 3.26, 3.26, 3.44]}, "guest's Bader charge, e": -0.33, "guest's Bader volume, Å³": 17.5, "guest's moment, μB": 0.0, "relaxation volume, Å³": 6.7, "those distances in the perfect crystal, Å": {"Ir": [2.4, 2.4, 2.44, 2.46, 2.56, 2.56], "Si": [2.71, 2.71]}, "guest's distance from the site, Å": 0.08, "largest move of a host atom, Å": 0.31, "strain energy of the fixed cell, eV": 0.02, "atoms around the guest (x y z from it, Å)": "Ir 1.82 0.00 -1.92; Si -2.00 -1.54 -0.81; Si -2.00 1.54 -0.81; Ir -1.10 1.88 1.54; Ir -1.10 -1.88 1.54; Ir 1.74 -1.87 0.89; Ir 1.74 1.87 0.89; Ir -1.03 0.00 -2.54; Si -0.01 -3.25 -0.10; Si -0.01 3.26 -0.10; Si 2.65 0.00 2.20; Si -2.68 0.00 2.24"}}, "added, as an interstitial": {"solution energy, eV": {"r²SCAN": 2.79, "PBEsol": 2.76, "RPBE": 2.52, "optB86b-vdW": 2.51}, "agreement": "r²SCAN, PBEsol, RPBE and optB86b-vdW put it from 2.51 to 2.79 eV, a spread of 10% of r²SCAN's value.", "in r²SCAN": {"form": "The guest is on a site of Ir, 0.23 Å from its centre. An atom of Ir (2.8 Å from the guest) lies off the sites, 2.25 Å from an atom of Si.", "guest's nearest atoms' distances, Å": {"Si": [2.5, 2.58, 2.58, 2.81, 2.81, 3.01], "Ir": [2.77, 2.83, 2.87, 2.92, 2.92]}, "guest's Bader charge, e": -0.43, "guest's Bader volume, Å³": 18.2, "guest's moment, μB": 0.0, "relaxation volume, Å³": 23.2, "atoms around the guest (x y z from it, Å)": "Si 1.84 0.00 -1.69; Si -1.83 1.67 -0.69; Si -1.83 -1.68 -0.69; Ir 0.98 0.00 2.59; Si 0.98 2.05 1.66; Si 0.98 -2.05 1.66; Ir 2.76 0.00 0.63; Ir -2.76 0.00 0.78; Ir -0.05 1.73 -2.35; Ir -0.05 -1.74 -2.35; Si -1.32 0.00 2.71; Ir -0.11 3.45 0.18; Ir -0.11 -3.45 0.18", "strain energy of the fixed cell, eV": 0.3}}}, "compared": {"Ir-rich": {"lowest of these sites": {"r²SCAN": "Ir site", "PBEsol": "Ir site", "RPBE": "Ir site", "optB86b-vdW": "Ir site"}, "each route's highest saddle over the guest on its lowest site, eV": {"as an interstitial": {"r²SCAN": 3.18, "PBEsol": 3.15, "RPBE": 2.96, "optB86b-vdW": 3.0}, "by Ir vacancies": {"r²SCAN": 4.97, "PBEsol": 4.96, "RPBE": 4.44, "optB86b-vdW": 4.47}, "by Si vacancies": {"PBEsol": 3.64, "RPBE": 3.19, "optB86b-vdW": 3.63}}, "lowest of these routes": {"r²SCAN": "as an interstitial", "PBEsol": "as an interstitial", "RPBE": "as an interstitial", "optB86b-vdW": "as an interstitial"}}, "Si-rich": {"lowest of these sites": {"r²SCAN": "Ir site", "PBEsol": "Ir site", "RPBE": "Ir site", "optB86b-vdW": "Ir site"}, "each route's highest saddle over the guest on its lowest site, eV": {"as an interstitial": {"r²SCAN": 4.64, "PBEsol": 4.6, "RPBE": 4.28, "optB86b-vdW": 4.3}, "by Ir vacancies": {"r²SCAN": 3.51, "PBEsol": 3.51, "RPBE": 3.11, "optB86b-vdW": 3.18}, "by Si vacancies": {"r²SCAN": 7.75, "PBEsol": 8.01, "RPBE": 7.17, "optB86b-vdW": 7.52}}, "lowest of these routes": {"r²SCAN": "by Ir vacancies", "PBEsol": "by Ir vacancies", "RPBE": "by Ir vacancies", "optB86b-vdW": "by Ir vacancies"}}}, "notes_on_the_results": {"doubts": ["The route by Ir vacancies has doubts, which its own record lists."]}, "run_times": ["r²SCAN relaxation of the perfect supercell, in our DFT code (96 atoms): 40 s on 16 vCPUs (AMD EPYC).", "r²SCAN single points at the full cutoff, on the fine mesh with a search for lower electronic states, and on the coarse mesh, in our DFT code, 11 runs (96 to 97 atoms): 32 to 46 s each on one H100.", "single points in PBEsol, RPBE, optB86b-vdW, in our DFT code, 4 runs (96 to 97 atoms): 12 to 38 s each on one H100.", "relaxations of a reference crystal or molecule in each functional, in our DFT code, 8 runs (1 to 8 atoms): 8 to 105 s each on 8 vCPUs (AMD EPYC, Intel Xeon).", "a search for single sites' forms with the learned potential PET-OMat-S 1.0, which only proposes structures, 2 runs (96 atoms): 81 to 95 s each on 4 vCPUs (AMD EPYC).", "r²SCAN relaxations of one site, in our DFT code, 2 runs (96 atoms): 34 to 42 s each on 8 vCPUs (AMD EPYC).", "a search for forms and paths with the learned potential PET-OMat-S 1.0, which only proposes structures (97 atoms): 977 s on 8 vCPUs (AMD EPYC).", "a stretch of the search for the lowest path, which is many r²SCAN relaxations and elastic bands, in our DFT code (97 atoms): 321 s on one H100."]}